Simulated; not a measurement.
{"series": "Kinks every 3 periods in the step along [1-10] between the (110) terraces of fcc crystals", "what_changes": "the crystal", "about": "These values are gathered from the members' own records, and the series may have further members that aren't given here. A pair of members is compared in the methods that have both. The methods disagree on it if two put it in opposite orders, each by more than any stated margin, and it's otherwise too close to tell if one is within that margin. Signs are counted likewise. A percentage is null where the mean size is within the margin. Agreement between methods doesn't show that they're right.", "quantities": [{"quantity": "the kink's energy, in meV", "methods_and_checks": ["Single points in VASP on PBEsol's structures, each stretched to the method's own bulk lattice, at 0 K and with no reconstruction. The slabs are about 12.5 Å thick, with 0.3 eV of smearing. The method missed our check against ten measured kink energies: r²SCAN+rVV10 was within about 35% on Cu, Ag and Ni, up to 53% high on Pt, and far off on Pb. It was far off on TiN too, in a comparison that isn't like for like."], "members": [{"member": "Cu", "r²SCAN+rVV10": 173.0, "PBEsol": 172.0, "RPBE": 143.0, "LDA": 182.0}, {"member": "Ir", "r²SCAN+rVV10": 350.0, "PBEsol": 362.0, "RPBE": 307.0, "LDA": 368.0}, {"member": "Rh", "note": "In r²SCAN+rVV10, spin lowers the thinner kinked slab by 26 meV for each kink, so that method's values, which are without spin, aren't of its lowest state. The other methods weren't tried with spin.", "r²SCAN+rVV10": 284.0, "PBEsol": 287.0, "RPBE": 235.0, "LDA": 297.0}], "agreement": {"margin": 15.0, "all methods": {"on_each_member's_sign": {"agree": 3, "disagree": 0}, "on_each_pair's_order": {"agree": 3, "disagree": 0}}, "PBEsol against r²SCAN+rVV10": {"on_each_member's_sign": {"agree": 3, "disagree": 0}, "on_each_pair's_order": {"agree": 3, "disagree": 0}, "mean_difference": 4.67, "mean_absolute_difference_as_percent_of_the_mean_size": 2.0, "mean_absolute_difference_in_changes_between_members_as_percent_of_their_mean_size": 7.3}, "RPBE against r²SCAN+rVV10": {"on_each_member's_sign": {"agree": 3, "disagree": 0}, "on_each_pair's_order": {"agree": 3, "disagree": 0}, "mean_difference": -40.7, "mean_absolute_difference_as_percent_of_the_mean_size": 15.1, "mean_absolute_difference_in_changes_between_members_as_percent_of_their_mean_size": 10.7}, "LDA against r²SCAN+rVV10": {"on_each_member's_sign": {"agree": 3, "disagree": 0}, "on_each_pair's_order": {"agree": 3, "disagree": 0}, "mean_difference": 13.3, "mean_absolute_difference_as_percent_of_the_mean_size": 5.0, "mean_absolute_difference_in_changes_between_members_as_percent_of_their_mean_size": 5.1}}}]}